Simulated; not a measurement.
{"formula": "Al9Si2O16(BO3)", "space_group": "Cm", "property": "effective masses", "method": {"name": "r²SCAN without spin–orbit coupling or phonons, as the bare bands' conductivity masses, averaged over each edge's carriers at 300 K", "program": "The DFT code and BoltzTraP2 26.3.1", "known_error": "We have no test on bands as narrow as its holes', whose masses depend strongly on the functional, and whose real carriers often hop as small polarons, while in our tests the electrons' masses of 12 semiconductors were 8% off HSE06's."}, "notes": ["A carrier's mass is the harmonic mean over directions.", "The distance to the next band is the least at one k-point, among the states within 0.1 eV of the edge.", "Values are capped at 50 mₑ. A heavier mass is only rough, and the interpolation's noise can make it far too light.", "Coordinates of k are in the reciprocal axes of the conventional cell.", "The remaining notes are on the crystal's structure and ground state.", "The gap in r²SCAN is typically 20 to 30% too narrow, by our tests."], "structure": {"cell": {"a": 14.981, "b": 5.745, "c": 7.605, "beta": 92.49}, "sites": [["Al", "2a", 0, 0, 0], ["Al", "2a", 0.0448, 0, 0.6464], ["Al", "2a", 0.1971, 0, 0.9845], ["Al", "2a", 0.309, 0, 0.4632], ["Al", "2a", 0.5414, 0, 0.643], ["Al", "4b", 0.1243, 0.2432, 0.3139], ["Al", "4b", 0.3637, 0.2472, 0.7969], ["Si", "2a", 0.4507, 0, 0.1424], ["Si", "2a", 0.6962, 0, 0.9706], ["B", "2a", 0.7701, 0, 0.5111], ["O", "2a", 0.0599, 0, 0.2047], ["O", "2a", 0.0966, 0, 0.8592], ["O", "2a", 0.197, 0, 0.3887], ["O", "2a", 0.2909, 0, 0.8582], ["O", "2a", 0.3799, 0, 0.2914], ["O", "2a", 0.4264, 0, 0.6912], ["O", "2a", 0.5539, 0, 0.2223], ["O", "2a", 0.6158, 0, 0.8258], ["O", "2a", 0.696, 0, 0.4016], ["O", "2a", 0.7934, 0, 0.8804], ["O", "2a", 0.9412, 0, 0.7556], ["O", "4b", 0.0603, 0.2471, 0.5225], ["O", "4b", 0.1942, 0.269, 0.0966], ["O", "4b", 0.308, 0.2905, 0.5681], ["O", "4b", 0.4374, 0.23, 0.0128]], "relaxed_in": "r²SCAN", "starting_structure": "a calculated one from the Materials Project"}, "values": {"electron_mass_mₑ": 0.46, "electron_masses_by_direction_mₑ": {"at 30° from [10−1]": 0.45, "along b": 0.46, "at 7° from [101]": 0.48}, "electron_density_of_states_mass_mₑ": 0.46, "effective_density_of_conduction_states_at_300_K_per_cm3": 7.8e+18, "conduction_bottom_at": "Γ", "distance_to_the_next_conduction_band_eV": 1.97, "hole_mass_mₑ": 10, "hole_masses_by_direction_mₑ": {"along c": 5.3, "along b": 11, "normal to the bc plane": "over 50"}, "hole_density_of_states_mass_mₑ": 10, "effective_density_of_valence_states_at_300_K_per_cm3": 8.3e+20, "valence_top_at": "zone-boundary point k = (0.5, 0.5, 0)", "distance_to_the_next_valence_band_eV": 0.24}, "ground_state": {"method": "r²SCAN", "program": "dft", "energy_above_hull_meV_per_atom": 12, "magnetic_order": "none"}, "notes_on_the_results": {"notes": ["Holes, whose edge lies at the zone-boundary point k = (0.5, 0.5, 0): 5.29 mₑ along c, 10.8 along b and 140 normal to the bc plane, with a harmonic mean of 10.4. Their density-of-states mass, with all bands and valleys, is 10.3 mₑ. At the edge's own wavevector, the next band lies 0.34 eV lower. Among the states within 0.1 eV of the edge, that vertical distance falls to about 0.24 eV."]}, "run_times": {"this_property": ["r²SCAN single point with band energies, 6 runs (31 atoms, 36 k-points): from 15 s (bands at 50 k-points) to 43 s (bands at 320 k-points) on 16 vCPUs (AMD EPYC), summing to 3.1 min.", "r²SCAN single point with band energies (31 atoms, 36 k-points, bands at 1 k-point): 16 s on 4 vCPUs (AMD EPYC).", "BoltzTraP2, band interpolation and Boltzmann transport (31 atoms, 4 bands, 372 irreducible k-points): 13 s on 4 vCPUs (Intel Xeon).", "Together these used 52 vCPU-minutes."]}}